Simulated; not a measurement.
{"formula": "BaMgSn", "space_group": "Pnma", "property": "effective masses", "method": {"name": "r²SCAN without spin–orbit coupling or phonons, as the bare bands' conductivity masses, averaged over each edge's carriers at 300 K", "program": "The DFT code and BoltzTraP2 26.3.1", "known_error": "Our tests don't cover masses that fail their checks, or that are from a gap under 0.1 eV."}, "notes": ["Carrier masses, by BoltzTraP2 on the DFT code's bands in r²SCAN without spin–orbit coupling, whose gap is 0.20 eV. They are averaged over the carriers in all of a band edge's valleys at 300 K, with one relaxation time. Below, k is in the reciprocal axes of the conventional cell. The figures in these notes are only a guide, and aren't given as values.", "The remaining notes are on the crystal's structure and ground state.", "The ground state's two gaps alone don't show whether spin–orbit coupling has inverted the bands.", "With spin–orbit coupling a gap in r²SCAN is usually too narrow, unless the bands are inverted, so it needn't be nearer the real one than the gap without."], "caution": "Some of these results are doubtful; see the notes after them.", "values": {"electron_mass_mₑ": null, "hole_mass_mₑ": null}, "structure": {"cell": {"a": 8.607, "b": 5.102, "c": 8.881}, "sites": [["Ba", "4c", 0.0056, 0.25, 0.1912], ["Mg", "4c", 0.1513, 0.25, 0.5733], ["Sn", "4c", 0.2937, 0.25, 0.898]], "relaxed_in": "r²SCAN", "starting_structure": "a calculated one from the Open Quantum Materials Database"}, "ground_state": {"method": "r²SCAN", "program": "dft", "energy_above_hull_meV_per_atom": 27, "magnetic_order": "none"}, "notes_on_the_results": {"notes": ["Electrons, whose edge lies at a point near k = (0.18, 0, 0): 0.21 mₑ along b, 0.54 along c and 0.68 along a, with a harmonic mean of 0.37. Their density-of-states mass, with all bands and valleys, is 0.68 mₑ. At the edge's own wavevector, the next band lies 0.33 eV higher. Among the states within 0.1 eV of the edge, that vertical distance falls to about 0.19 eV.", "Holes, whose edge lies at a point near k = (0, 0.1, 0): 0.091 mₑ along b, 0.26 along a and 0.39 along c, with a harmonic mean of 0.17. Their band comes within 0.02 eV of that edge at Γ. Their density-of-states mass, with all bands and valleys, is 0.31 mₑ. At the edge's own wavevector, the next band lies 0.28 eV lower. Among the states within 0.1 eV of the edge, that vertical distance falls to zero.", "The interpolation failed our checks on a uniform k-mesh of 128 points, so these masses are from one of 1,008, with any finer points near the band edges.", "These masses aren't settled, since they fail our usual checks: an interpolated band edge lies 81 meV from the calculated one.", "The remaining notes are on the crystal's structure and ground state.", "The crystal lies 27 meV per atom above another structure of this formula, in space group P4/nmm.", "In r²SCAN, a gap as narrow as this crystal's is often half the real one, or less."]}, "run_times": {"this_property": ["r²SCAN single point with band energies, 4 runs (12 atoms, 54 k-points): from 11 s (bands at 1 k-point) to 19 s (bands at 35 k-points) on 4 vCPUs (AMD EPYC), summing to 52 s.", "r²SCAN single point with band energies, 23 runs (12 atoms, 54 k-points): from 14 s (bands at 81 k-points) to 92 s (bands at 2,110 k-points) on 16 vCPUs, summing to 15 min.", "BoltzTraP2, band interpolation and Boltzmann transport (12 atoms, 5 bands, 685 irreducible k-points): 12 s on 4 vCPUs (AMD EPYC).", "BoltzTraP2, band interpolation and Boltzmann transport, 2 runs (12 atoms, 5 bands): 1.9 min (1,957 irreducible k-points) and 7.7 min (5,367 irreducible k-points) on 32 vCPUs.", "Together these used 9.3 vCPU-hours."]}}